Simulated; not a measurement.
{"formula": "Ge3O4", "space_group": "Pbam", "property": "electric field gradients and quadrupole couplings", "method": {"name": "r²SCAN", "program": "dft", "known_error": "In our tests on 74 crystals, 83 quadrupole couplings of various elements lay typically 10% from the measured ones, and within 25% four times in five, though small ones can be far off."}, "notes": ["The gradients are for atoms at rest. Vzz is the tensor's principal value of largest size. A coupling is the size of eQVzz/h, for the isotope's tabulated quadrupole moment Q (Stone, IAEA, INDC(NDS)-0833, 2021). A site's number counts its element's sites in the structure's order.", "The remaining notes are on the crystal's structure and ground state.", "The gap in r²SCAN is typically 20 to 30% too narrow, by our tests."], "caution": "The crystal's structure or ground state is in some doubt; see the notes after the results.", "structure": {"cell": {"a": 8.448, "b": 7.383, "c": 2.903}, "sites": [["Ge", "2a", 0, 0, 0], ["Ge", "4h", 0.1616, 0.3553, 0.5], ["O", "4g", 0.1638, 0.1777, 0], ["O", "4h", 0.1014, 0.8758, 0.5]], "relaxed_in": "r²SCAN", "starting_structure": "a guess, made by putting other elements into another crystal's structure, and relaxing or resizing it with learned potentials"}, "values": {"sites": {"Ge1": {"Vzz_1e21_V_per_m2": 2.39, "asymmetry": 0.7, "isotope": "73Ge", "quadrupole_coupling_size_MHz": 11.3, "highest_NQR_line_MHz": 1.81}, "Ge2": {"Vzz_1e21_V_per_m2": -14.7, "asymmetry": 0.27, "isotope": "73Ge", "quadrupole_coupling_size_MHz": 69.6, "highest_NQR_line_MHz": 11.5}, "O1": {"Vzz_1e21_V_per_m2": -7.96, "asymmetry": 0.6, "Vzz_axis": "at 73° to its shortest bond (to Ge)", "isotope": "17O", "quadrupole_coupling_size_MHz": 4.93, "highest_NQR_line_MHz": 1.39}, "O2": {"Vzz_1e21_V_per_m2": -9.08, "asymmetry": 0.23, "Vzz_axis": "at 76° to its shortest bond (to Ge)", "isotope": "17O", "quadrupole_coupling_size_MHz": 5.62, "highest_NQR_line_MHz": 1.67}}}, "ground_state": {"method": "r²SCAN", "program": "dft", "energy_above_hull_meV_per_atom": 173, "magnetic_order": "none"}, "notes_on_the_results": {"notes": ["By Löwdin's projections, O1's p orbital along the axis of Vzz holds 1.80 electrons, and the two across it 1.58 each on average; O2's p orbital along the axis of Vzz holds 1.82 electrons, and the two across it 1.59 each on average. These counts move charge from anions to cations, so they compare only between sites with like neighbours, and to about 0.03 electron. In our tests such counts followed large changes of a gradient, but not always those of about 10%.", "The remaining notes are on the crystal's structure and ground state.", "The crystal's relaxation moved far from the starting structure.", "Another structure of this formula, one built by analogy with a form of Pb₃O₄, in space group P4_2/mbc, lies 73 meV per atom below the crystal."]}, "run_times": {"this_property": ["r²SCAN single point with electric field gradients (14 atoms, 216 k-points): 13 s on 4 vCPUs (AMD EPYC).", "r²SCAN single point (14 atoms, 216 k-points): 20 s on 4 vCPUs (AMD EPYC).", "Together these used 2.2 vCPU-minutes."]}}